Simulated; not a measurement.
{"formula": "Mg6Ag5In", "space_group": "Immm", "property": "Bader charges", "method": {"name": "r²SCAN, with Bader's analysis of the density", "program": "our DFT code", "known_error": "In our tests on over 100 crystals, our DFT code's and VASP's mean charges of an element differed by 0.01 e in the median, and by about 0.3 e at most, in perchlorates, where our DFT code's match a calculation with all the electrons."}, "notes": ["Sites are numbered by element in the order of the structure's list, and are given only where an element's atoms differ by 0.05 e or more.", "A Bader charge is not an oxidation state: in a salt it's usually smaller, and in an alloy it also counts how the atoms share the space.", "Our own script averages the atoms' charges, and gives any maximum of the density on a bond between two like atoms of a non-metal or metalloid to those atoms.", "Electrons between the atoms, as in an electride, count as an atom's unless the density has a maximum there."], "structure": {"cell": {"a": 4.686, "b": 6.782, "c": 14.1}, "sites": [["Mg", "4g", 0, 0.2353, 0], ["Mg", "8l", 0, 0.2572, 0.3281], ["Ag", "2b", 0, 0.5, 0.5], ["Ag", "4i", 0, 0, 0.1668], ["Ag", "4j", 0.5, 0, 0.3376], ["In", "2c", 0.5, 0.5, 0]], "relaxed_in": "r²SCAN", "starting_structure": "a calculated one from the Alexandria database"}, "values": {"mean_charges_e": {"Mg": 1.55, "Ag": -1.59, "In": -1.36}, "charges_of_unlike_sites_e": {"Ag1": -1.56, "Ag2": -1.67, "Ag3": -1.52}, "mean_basin_volumes_Å3": {"Mg": 6.4, "Ag": 30.5, "In": 33.0}}, "ground_state": {"method": "r²SCAN", "program": "our DFT code", "energy_above_hull_meV_per_atom": 4, "magnetic_order": "none"}, "run_times": {"this_property": ["Our DFT code, r²SCAN single point with Bader charges (12 atoms, 432 k-points): 12 s on 16 vCPUs (AMD EPYC)."]}}